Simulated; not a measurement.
{"formula": "DyRu4B4", "space_group": "I4_1/acd", "property": "phonon-limited electrical resistivity", "method": {"name": "Harmonic phonons and their coupling to the electrons by linear response in PBEsol, without spin–orbit coupling, and then the Boltzmann equation, whose result our own script scales to the converged plasma energy", "program": "our DFT code", "known_error": "In our tests on 16 compounds, which were without spin–orbit coupling, it gave 0.45 to 1.6 times the measured resistivities, and typically 0.75 times, but no crystal in those tests has 4f moments."}, "notes": ["The mesh of phonons stands for a supercell 15 Å wide. The electrons' smearing of 0.4 eV, with which the phonons were calculated, can hide a weak charge-density wave. For the sums over the Fermi surface, the phonons and their coupling were interpolated onto a much denser mesh.", "The resistivity that is given without an axis is the inverse of the conductivity's mean over directions, the mean free path is a mean too, and the plasma energy a root mean square.", "In our tests on 19 superconductors, which were without spin–orbit coupling, λ in PBEsol missed the value inferred from experiment by a factor of 1.4 on average.", "It's in PBEsol since our DFT code's linear response in r²SCAN, as we've set it up, could have outlasted the time that we give a run.", "The remaining notes are on the crystal's structure and ground state.", "Dy is calculated as trivalent, with its 4f electrons held in the core, so their moment and levels are left out. Its PAW file is pslibrary's, regenerated with an added f projector that was set by agreement with VASP."], "caution": "Some of these results are doubtful; see the notes after them.", "values": {"resistivity_300K_microohm_cm": 150, "resistivity_by_axis_300K_microohm_cm": {"a": 130, "c": 210}, "resistivity_rise_300K_percent_per_K": 0.41, "resistivity_77K_microohm_cm": 18, "resistivity_of_8nm_wire_along_best_of_three_axes_300K_microohm_cm": 140, "current_weighted_mean_free_path_300K_nm": 1.3, "drude_lifetime_300K_fs": 6.4, "electronic_thermal_conductivity_by_wiedemann_franz_300K_W_per_m_K": 5.0, "plasma_energy_eV": 2.3, "plasma_energy_by_axis_eV": {"a": 2.4, "c": 2.0}, "root_mean_square_fermi_speed_1e6_m_per_s": 0.16, "states_of_both_spins_at_fermi_level_per_eV_per_atom": 0.87, "electron_phonon_coupling_lambda": 0.72, "transport_electron_phonon_coupling": 0.74, "phonon_energy_below_which_half_of_the_transport_coupling_lies_meV": 22, "phonon_energy_below_which_half_of_the_resistivity_at_77K_lies_meV": 14}, "structure": {"origin_choice": 2, "cell": {"a": 7.441, "c": 14.978}, "sites": [["Dy", "8b", 0, 0.25, 0.125], ["Ru", "32g", 0.1153, 0.1018, 0.4366], ["B", "32g", 0.1411, 0.0828, 0.2936]], "relaxed_in": "r²SCAN", "starting_structure": "a calculated one from the Materials Project"}, "ground_state": {"method": "r²SCAN", "program": "our DFT code", "energy_above_hull_meV_per_atom": 0, "magnetic_order_without_4f_moments": "none"}, "notes_on_the_results": {"notes": ["The values aren't for the structure given, but for the one to which it relaxes again in PBEsol, where its volume is 1.5% smaller.", "The density of states is averaged over much less than 0.1 eV, and a mean over that range differs from it.", "In μΩ cm, the resistivity is 1207 times the transport coupling, λ_tr, over the square of the plasma energy in eV, times 0.88 for how fully 300 K excites the phonons, and times 0.97 for the rest: the current favours the states that scatter least, and the bands change within kT of the Fermi level. The rise with temperature and the value at 77 K are by Ziman's formula, which at 77 K lay 10 to 80% above the full Boltzmann equation in our tests.", "The mean free path is so short that a real crystal's resistivity would begin to saturate, below the value given. The wire is a square one along a, the best of three directions at right angles, whose walls scatter every electron diffusely. Wires in other directions may differ: in our two tests on cubic metals, they gave up to 7% more in NiAl, and about twice as much in ReO₃.", "The mean free path isn't scaled to the converged plasma energy, and its convergence with the mesh for the Fermi surface wasn't checked. With an eighth of the points on the mesh for the Fermi surface, the resistivity comes out within 1%, and the wire's differs by under 1%. The full mesh's density of states is within 3% of the converged one. The phonons' own mesh wasn't refined. The phonons were calculated directly at none of the wavevectors that would double the primitive cell, so an instability there could be missed.", "The Fermi level lies on a narrow peak, where the density of states is 35% above its mean over about 0.2 eV either way. The smeared phonons don't feel that peak, and scattering would wash it out, so λ may be too high. Spin fluctuations are left out, and if they are strong here they would add to the resistivity. The 4f moments of Dy, which would scatter the carriers too, are left out."]}, "run_times": {"this_property": ["Our DFT code, PBEsol single point (36 atoms, 3×3×3 k-mesh): 12 s on 4 vCPUs (Intel Xeon).", "Our DFT code, PBEsol single point (36 atoms, 245 k-points): 20 s on 16 vCPUs (Intel Xeon).", "Our DFT code, PBEsol relaxation (36 atoms, 5×5×5 k-mesh, 6 steps): 71 s on 16 vCPUs (Intel Xeon).", "Our DFT code, PBEsol DFPT electron–phonon coupling with its ground state, Boltzmann resistivity and Eliashberg equations (36 atoms, 72 k-points, 9-point q-mesh, 1,944-point fine k- and q-mesh): 2.0 h on 60 vCPUs (Intel Xeon).", "Together these used 121 vCPU-hours."]}}